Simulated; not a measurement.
{"formula": "Sr2YCu2NiO7", "space_group": "Ima2", "property": "orbital make-up of the electronic states", "method": {"name": "r²SCAN+U (U = 3 eV on Cu and 2.4 eV on Ni), with Löwdin's projections of the states", "program": "our DFT code", "known_error": "In our tests on eleven compounds of Cr to Ni, VASP's U, which acts on other orbitals than our DFT code's, gave the d states 1 to 9 points more of the valence edge, in one made the lowest empty state another band's, and moved the d states' centre up by up to 0.4 eV and the anion's p down by up to 0.6 in the five where those were compared, while another choice of orbitals often changes a share by 10 to 60% of itself."}, "notes": ["Our DFT code projects the states on free atoms' orbitals, made orthogonal by Löwdin's method, and our own script averages over energy, so counts and shares are approximate.", "A shell's centre is the mean energy of the middle 80% of its filled states, over all its element's atoms, and its marks are the means around their 10% and 90% points. Its count includes its share of the bonds, so a formally empty shell has one too.", "What a shell has below the lowest energy that is counted, as in the 2s bands of N, O and F, is left out, so its count can be short.", "Energies are from the valence-band top, and states are counted down to −12 eV. A shell may have gaps between its marks, so its centre is a mean and needn't be a level. Weight in a distant band can pull a mark far out, and the centre too.", "The U lowers the filled states of the shell that it acts on and raises the empty ones, so these figures depend on its size.", "The shares of the highest filled and the lowest empty state are means over any states that are degenerate with them. Those within 0.3 eV can differ, since a flatter band nearby can outweigh that state.", "The rest of the states lies in shells that aren't named, such as most elements' outer s, or in no orbital, as between the atoms. Most metals' empty p shells aren't projected on, so their neighbours' counts and shares take in part of that weight.", "The empty d shell of Sr is projected on for the shares, and not for the counts.", "The d shells of Sr and Y are wide enough to take in part of the neighbours' states, so their weight in the filled states can be too high.", "The remaining notes are on the crystal's structure and ground state.", "In our tests on ten oxides and oxychlorides of divalent Cu, the gap in r²SCAN with a U missed measured ones by 0.4 eV on average, and was from 1.0 too narrow to 0.4 too wide.", "r²SCAN+U can choose the wrong magnetic order, or give one to a crystal that really has none.", "Where Cu is beyond divalent, the gap and the moments can be false: r²SCAN with a U gave both to LaCuO₃, whose films are paramagnetic metals (Wang et al., arXiv:2504.07369, 2025)."], "caution": "The crystal's structure or ground state is in some doubt; see the notes after the results.", "values": {"filled_shells": {"Y 4d": {"electrons_per_atom": 1.2, "centre_eV": -3.39, "lower_mark_eV": -5.7, "upper_mark_eV": -1.5}, "Cu 3d": {"electrons_per_atom": 9.2, "centre_eV": -3.79, "lower_mark_eV": -5.7, "upper_mark_eV": -1.5}, "Ni 3d": {"electrons_per_atom": 7.9, "centre_eV": -4.18, "lower_mark_eV": -6.1, "upper_mark_eV": -1.0}, "O 2p": {"electrons_per_atom": 5.2, "centre_eV": -2.57, "lower_mark_eV": -5.3, "upper_mark_eV": -0.8}}, "shares_within_0.3_eV_of_the_valence_band_top_percent": {"O 2p": 70, "Cu 3d": 15, "Ni 3d": 10, "Sr 4d": 1, "the rest": 4}, "shares_within_0.3_eV_of_the_conduction_band_bottom_percent": {"Ni 3d": 44, "O 2p": 35, "Cu 3d": 14, "Sr 4d": 1, "Y 4d": 1, "the rest": 5}, "shares_of_the_highest_filled_state_percent": {"O 2p": 73, "Cu 3d": 22, "Ni 3d": 1, "Y 4d": 1, "the rest": 3}, "shares_of_the_lowest_empty_state_percent": {"Cu 3d": 56, "O 2p": 18, "Ni 3d": 11, "Y 4d": 1, "the rest": 13}}, "structure": {"cell": {"a": 22.707, "b": 5.466, "c": 5.394}, "sites": [["Sr", "8c", 0.1517, 0.0112, 0], ["Y", "4a", 0, 0, 0.0022], ["Cu", "8c", 0.0737, 0.5001, 0.0028], ["Ni", "4b", 0.25, 0.5687, 0.9579], ["O", "4b", 0.25, 0.6215, 0.6136], ["O", "8c", 0.0619, 0.2458, 0.2489], ["O", "8c", 0.065, 0.7467, 0.2564], ["O", "8c", 0.175, 0.0403, 0.5215]], "relaxed_in": "r²SCAN+U (U = 3 eV on Cu and 2.4 eV on Ni)", "starting_structure": "a calculated one from the Alexandria database"}, "ground_state": {"method": "r²SCAN+U", "program": "our DFT code", "energy_above_hull_meV_per_atom": 44, "magnetic_order": "antiferromagnetic"}, "notes_on_the_results": {"notes": ["The remaining notes are on the crystal's structure and ground state.", "The electrons with a U may settle in several states, and this is the lowest that a search found in this cell."]}, "run_times": {"this_property": ["Our DFT code, r²SCAN+U single point with density of states, 2 runs (26 atoms, 5×5×5 k-mesh, 11×11×11 k-mesh for the density of states, spin-polarised): 9.5 to 11 min each on 16 vCPUs (AMD EPYC).", "Of these, the runs added for the analysis of the shells (methods run: r²SCAN+U) used 2.5 vCPU-hours.", "Of these, the runs added for the analysis of the band edges (methods run: r²SCAN+U) used 3.0 vCPU-hours.", "A calculation may also rest on runs that weren't added for it."]}}